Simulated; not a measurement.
{"formula": "C17H14ClNO5", "space_group": "P-1", "property": "effective masses", "method": {"name": "r²SCAN+rVV10 without spin–orbit coupling or phonons, as the bare bands' conductivity masses, averaged over each edge's carriers at 300 K", "program": "The DFT code and BoltzTraP2 26.3.1"}, "notes": ["A carrier's mass is the harmonic mean over directions.", "The distance to the next band is the least at one k-point, among the states within 0.1 eV of the edge.", "A density-of-states mass gives the effective density of states at 300 K, and can lie under the conductivity mass where a band isn't parabolic.", "Values are capped at 50 mₑ. A heavier mass is only rough, and the interpolation's noise can make it far too light.", "Coordinates of k are in the reciprocal axes of the conventional cell.", "The remaining notes are on the crystal's structure and ground state.", "In a crystal of molecules, the gap in r²SCAN+rVV10 was typically 35 to 45% narrower than by G₀W₀ in our tests."], "values": {"electron_mass_mₑ": 42, "electron_masses_by_direction_mₑ": {"along a": 14, "at 16° from [01−1]": "over 50", "at 13° from [1−1−1]": "over 50"}, "electron_density_of_states_mass_mₑ": 13, "effective_density_of_conduction_states_at_300_K_per_cm3": 1.2e+21, "conduction_bottom_at": "zone-boundary point k = (0.5, 0, 0)", "distance_to_the_next_conduction_band_eV": 0.22, "hole_mass_mₑ": 28, "hole_masses_by_direction_mₑ": {"along a": 9.6, "at 16° from [01−1]": "over 50", "at 10° from [1−1−1]": "over 50"}, "hole_density_of_states_mass_mₑ": 12, "effective_density_of_valence_states_at_300_K_per_cm3": 9.8e+20, "valence_top_at": "Γ", "distance_to_the_next_valence_band_eV": 0.12}, "structure": {"cell": {"a": 7.097, "b": 11.039, "c": 11.622, "alpha": 64.95, "beta": 88.33, "gamma": 70.48}, "sites": [["C", "2i", 0.0024, 0.2138, 0.0192], ["C", "2i", 0.094, 0.8379, 0.1492], ["C", "2i", 0.1081, 0.1091, 0.8363], ["C", "2i", 0.1429, 0.7854, 0.0587], ["C", "2i", 0.164, 0.053, 0.7386], ["C", "2i", 0.191, 0.5046, 0.726], ["C", "2i", 0.2036, 0.1614, 0.0027], ["C", "2i", 0.204, 0.6504, 0.669], ["C", "2i", 0.2254, 0.454, 0.6387], ["C", "2i", 0.2366, 0.148, 0.5225], ["C", "2i", 0.2413, 0.0302, 0.5073], ["C", "2i", 0.2563, 0.111, 0.9109], ["C", "2i", 0.2599, 0.5654, 0.5194], ["C", "2i", 0.2681, 0.2653, 0.42], ["C", "2i", 0.2796, 0.0259, 0.3887], ["C", "2i", 0.2987, 0.2602, 0.3069], ["C", "2i", 0.3242, 0.3762, 0.19], ["H", "2i", 0.0408, 0.7494, 0.9076], ["H", "2i", 0.0415, 0.0285, 0.7098], ["H", "2i", 0.159, 0.4541, 0.8229], ["H", "2i", 0.2105, 0.8381, 0.2071], ["H", "2i", 0.2129, 0.4068, 0.1101], ["H", "2i", 0.2179, 0.9383, 0.5823], ["H", "2i", 0.2283, 0.3524, 0.6464], ["H", "2i", 0.2645, 0.359, 0.4305], ["H", "2i", 0.2662, 0.7716, 0.4808], ["H", "2i", 0.3188, 0.1582, 0.0641], ["H", "2i", 0.3021, 0.9583, 0.7729], ["H", "2i", 0.3053, 0.469, 0.2071], ["H", "2i", 0.4131, 0.0722, 0.897], ["H", "2i", 0.4737, 0.3414, 0.162], ["O", "2i", 0.1804, 0.7301, 0.7198], ["O", "2i", 0.2008, 0.1656, 0.6285], ["O", "2i", 0.2904, 0.5611, 0.4176], ["O", "2i", 0.293, 0.9278, 0.361], ["O", "2i", 0.306, 0.1445, 0.2905], ["N", "2i", 0.2475, 0.6788, 0.5458], ["Cl", "2i", 0.3957, 0.7195, 0.0407]], "relaxed_in": "r²SCAN+rVV10", "starting_structure": "a measured one from the Crystallography Open Database"}, "ground_state": {"method": "r²SCAN+rVV10", "program": "dft", "energy_above_hull_meV_per_atom": 272, "magnetic_order": "none"}, "notes_on_the_results": {"notes": ["Electrons, whose edge lies at the zone-boundary point k = (0.5, 0, 0): 14.3 mₑ along a, 1100 at 16° from [01−1] and 1300 at 13° from [1−1−1], with a harmonic mean of 41.8. Their density-of-states mass, with all bands and valleys, is 12.9 mₑ. At the edge's own wavevector, the next band lies 0.35 eV higher. Among the states within 0.1 eV of the edge, that vertical distance falls to about 0.22 eV.", "Holes, whose edge lies at Γ: 9.56 mₑ along a, 420 at 16° from [01−1] and 3800 at 10° from [1−1−1], with a harmonic mean of 28.0. Their density-of-states mass, with all bands and valleys, is 11.5 mₑ. At the edge's own wavevector, the next band lies 0.27 eV lower. Among the states within 0.1 eV of the edge, that vertical distance falls to about 0.12 eV."], "on_the_method": {"known_error": "We have no test on crystals of molecules or on bands as narrow as its electrons' and holes', whose masses depend strongly on the functional, and whose real carriers often hop as small polarons."}}, "run_times": {"this_property": ["r²SCAN+rVV10 single point with band energies, 4 runs (76 atoms, 12 k-points): from 34 s (bands at 40 k-points) to 3.4 min (bands at 320 k-points) on 16 vCPUs (Intel Xeon), summing to 7.3 min.", "BoltzTraP2, band interpolation and Boltzmann transport (76 atoms, 6 bands, 37 irreducible k-points): 2 s on 4 vCPUs (AMD EPYC).", "Together these used 2.0 vCPU-hours."]}}